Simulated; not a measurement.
{"title": "HBr turning OH into H₂O, on bare monoclinic HfO₂(001) (after 1 HBr)", "sort": "an anion's removal by an acid", "process": "chemical etching, by neutral molecules or atoms in a vacuum, with no ions, light or solvent", "equation": "*Hf + *OH + HBr(g) → *Hf–Br + H₂O(g)", "notation": "A star marks an atom that is bound to the rest of the solid, a dot a dangling bond, and (g) one molecule or atom in the gas. A cation is written with every halogen that touches it, shared ones included, and without its other anions, so that isn't its valence.", "surface": "bare monoclinic HfO₂(001). The surface had already been through *Hf + *O + HBr(g) → *Hf–Br + *O–H. Each earlier step gave the lowest such product that a search found, whatever its barrier.", "molecules": ["HBr, hydrogen bromide"], "series": [{"series": "A molecule parts over two of the surface's atoms (the etchant: HBr; the proton's relay: none; the earlier steps: 1 × HBr on one anion; the atoms to which its halves are drawn: a cation and OH)", "what_changes": "the surface and its site", "here": "bare monoclinic HfO₂(001); Hf and OH"}, {"series": "A molecule parts over two of the surface's atoms (the etchant: HX; the proton's relay: none; the surface: bare monoclinic HfO₂(001); the earlier steps: 1 × HX on one O; the atoms to which its halves are drawn: Hf and OH)", "what_changes": "the halogen X", "here": "Br"}], "method": {"slab": "The slab was cut from the bulk crystal, with 4 trilayers, of which the lowest is held. Its back is bare and relaxed. For this record DFT relaxed all but the 24 held atoms of the slab's 98 (Hf₃₂HO₆₄Br), in a periodic cell of 10.18 by 10.37 Å at 90° (1.06 nm²) that is 27.5 Å high.", "dft": "Plane-wave PAW DFT, with a cutoff of 540 eV (around which the plane waves fade out), the Γ point alone, Gaussian smearing of 0.01 eV and a dipole correction. Each gas is one molecule in a box, at the same cutoff. Structures were converged on r²SCAN+rVV10's own forces, to 0.03 eV/Å unless a doubt says otherwise, by our optimiser, in which a learned potential only chooses the next point. Each energy is then a single point with a search for lower electronic states, magnetic ones included. The values in HSE06-D3(BJ), rev-vdW-DF2, RPBE and ωB97M-V are such single points on r²SCAN+rVV10's structures, and not those methods' own minima or saddles. RPBE has no dispersion term, so can put a state that dispersion binds, as it does a large adsorbed molecule, far too high.", "search": "Paths were searched with the potential PET-MAD (PET-MAD-S 1.6, learned from r²SCAN without spin), with D3(BJ) added. From 2 choices of reacting atoms it relaxed 141 poses with the bonds half made, tried to climb from 17 of them to saddles, and drove the bonds from 26 other starts, and found 4 paths, repeats included. 4 of the lowest paths were then tried in DFT. The record gives one that runs downhill from the gas if there is one, and otherwise the lowest, preferring those without side reactions. Each saddle has a negative curvature in DFT, and was followed down on both sides. A lower path, or another reaction altogether, may exist. Any barrier between the gas and the path's start wasn't searched for in DFT. Beside those counts, a second search from 40 new starts, with another learned potential, offered DFT two further paths. The lowest product was also sought by a second search, from new starts.", "zero_point_terms": "They are harmonic, from the vibrations of 15 atoms at and around the reacting bonds, with all the others held.", "warnings": "The optimiser's points go through the program's interface for dynamics, which can warn of a trajectory's energy whenever the search jumps to an unrelated structure. A real change of electronic state at a given structure shows against its single point, and is then listed as a doubt."}, "known_errors": ["This sort of step hasn't been checked against measurements. Where 17 saddles from the same search were set against experiments, mostly for small molecules on silicon and metals, r²SCAN+rVV10's energy from the gas was off by 0.38 eV on average (70% of their mean size), and too low in 16.", "In a random 44 steps with a whole barrier, a harder search from another seed moved that by a mean 0.04 eV (3%), and lowered no highest saddle by over 0.05 eV, but in two it found only a barrier 0.3 or 0.5 eV (5 or 48%) higher. Of eight with a partial or stray path, it lowered one by 1.05 eV (75% of those barriers' mean). Of 11 with no barrier, it gave a saddle in one. ", "Energies are electronic ones, extrapolated to no smearing, with no zero-point, thermal or entropy terms and no spin–orbit coupling. They hold for this slab and coverage, and the slab's size wasn't varied for this case.", "A surface that earlier steps prepared may not be in its lowest form. "], "doubts": ["Some of these results are doubtful; see the notes after them."], "reacting_bonds": {"mechanism_searched": "The molecule's Br goes to Hf. Its H goes to OH, which leaves as H₂O.", "site_and_mechanism": "over two bonded atoms", "bonds_to_form": ["Hf86–Br99", "O89–H100"], "bonds_to_break": ["Br99–H100"], "bonds_free_to_break_or_stay": ["O89–Hf81", "O89–Hf86"]}, "outcome": "One saddle was found on the path. The step's largest rise is from the adsorbed complex to the products apart. Once what leaves is taken away, Br97 moves by 1.8 Å and bonds to Hf81. No path with both motions was calculated, and one may rise higher.", "values": [{"quantity": "barrier, for a later part of the step", "definition": "The energy of the saddle less that of the adsorbed complex. The path itself starts 0.10 eV above the latter, and no barrier between those two was calculated.", "eV": {"r²SCAN+rVV10": 0.44, "HSE06-D3(BJ)": 0.39, "rev-vdW-DF2": 0.38, "RPBE": 0.21, "ωB97M-V": 0.67}, "agreement": "The slab's 4 methods with dispersion span 0.29 eV, or 66% of r²SCAN+rVV10's value.", "zero_point_term_to_add_eV": {"r²SCAN+rVV10": -0.05}}, {"quantity": "saddle's energy from the gas, for a later part of the step", "definition": "The energy of the saddle less that of the reactants apart. It's negative where the saddle lies below the gas's level.", "eV": {"r²SCAN+rVV10": -0.24, "HSE06-D3(BJ)": -0.3, "rev-vdW-DF2": -0.17, "RPBE": 0.2, "ωB97M-V": -0.03}, "agreement": "The slab's 4 methods with dispersion agree on the sign, and span 0.27 eV, or 112% of r²SCAN+rVV10's value. RPBE, without dispersion, has the opposite sign to r²SCAN+rVV10.", "zero_point_term_to_add_eV": {"r²SCAN+rVV10": 0.0}}, {"quantity": "reverse barrier, for a part of the step", "definition": "The energy of the saddle less that of the path's end.", "eV": {"r²SCAN+rVV10": 0.37, "HSE06-D3(BJ)": 0.42, "rev-vdW-DF2": 0.32, "RPBE": 0.39, "ωB97M-V": 0.4}, "agreement": "The slab's 4 methods with dispersion span 0.10 eV, or 27% of r²SCAN+rVV10's value.", "zero_point_term_to_add_eV": {"r²SCAN+rVV10": -0.11}}, {"quantity": "largest rise", "definition": "Each method's own largest rise from one state to a later one, between the reactants and the products, among the states that it calculated. In r²SCAN+rVV10 it's from the adsorbed complex to the products apart.", "eV": {"r²SCAN+rVV10": 0.53, "HSE06-D3(BJ)": 0.39, "rev-vdW-DF2": 0.44, "RPBE": 0.21, "ωB97M-V": 0.67}, "agreement": "The slab's 4 methods with dispersion span 0.28 eV, or 53% of r²SCAN+rVV10's value.", "zero_point_term_to_add_eV": {"r²SCAN+rVV10": 0.01}}, {"quantity": "adsorption energy", "definition": "The energy of the adsorbed complex less that of the reactants apart. It's negative where the gas binds, before it reacts. Only places near the reacting sites were searched.", "eV": {"HSE06-D3(BJ)": -0.69, "rev-vdW-DF2": -0.55, "RPBE": -0.01, "ωB97M-V": -0.7}, "zero_point_term_to_add_eV": {"r²SCAN+rVV10": 0.05}}, {"quantity": "reaction energy", "definition": "The energy of the products apart less that of the reactants apart. It's negative where the step releases energy. The surface after was relaxed from this path's end, and may not be in its lowest form.", "eV": {"r²SCAN+rVV10": -0.15, "HSE06-D3(BJ)": -0.34, "rev-vdW-DF2": -0.11, "RPBE": -0.11, "ωB97M-V": -0.16}, "agreement": "The slab's 4 methods with dispersion agree on the sign, and span 0.23 eV, or 153% of r²SCAN+rVV10's value. RPBE, without dispersion, has the same sign as r²SCAN+rVV10.", "zero_point_term_to_add_eV": {"r²SCAN+rVV10": 0.05}}, {"quantity": "reaction energy before anything leaves", "definition": "The energy of the path's end less that of the reactants apart.", "eV": {"r²SCAN+rVV10": -0.61, "HSE06-D3(BJ)": -0.72, "rev-vdW-DF2": -0.49, "RPBE": -0.18, "ωB97M-V": -0.43}, "agreement": "The slab's 4 methods with dispersion agree on the sign, and span 0.29 eV, or 48% of r²SCAN+rVV10's value. RPBE, without dispersion, has the same sign as r²SCAN+rVV10.", "zero_point_term_to_add_eV": {"r²SCAN+rVV10": 0.11}}, {"quantity": "desorption energy of what leaves", "definition": "The energy of the products apart less that of the path's end. It includes the surface's relaxation afterwards, and no barrier to it was searched for.", "eV": {"r²SCAN+rVV10": 0.46, "HSE06-D3(BJ)": 0.38, "rev-vdW-DF2": 0.38, "RPBE": 0.08, "ωB97M-V": 0.28}, "agreement": "The slab's 4 methods with dispersion agree on the sign, and span 0.18 eV, or 39% of r²SCAN+rVV10's value. RPBE, without dispersion, has the same sign as r²SCAN+rVV10.", "zero_point_term_to_add_eV": {"r²SCAN+rVV10": -0.06}}], "notes": ["A separate search over sites and conformers found no product of this equation alone that lies more than 0.05 eV below this path's."], "states": {"about": "All of these are r²SCAN+rVV10's, unless a key names another method. An atom's number is its place in the cell, and a bonded neighbour is any atom within about 1.3 times the sum of the covalent radii, which at a saddle can be a mere contact. Energies count from the surface before the step, with any arriving gas far away. An imaginary wavenumber is from DFT's curvature along a direction that the optimiser's model gave, so its size is a lower limit. Stiff vibrations are the harmonic ones above 1300 cm⁻¹, of the atoms around the reacting bonds alone. A slab's gap and edges are those of the whole thin slab at its k-points, surface states and underside included, so they aren't the material's own. Where a molecule has no bound empty level, its LUMO is a state of its box. The dipole is the whole cell's, and is positive where its positive end is on top.", "in_order": [{"state": "the surface before the step", "is": "a minimum", "lengths_Å": {"O89–Hf81": 2.25, "O89–Hf86": 2.09}, "stiff_vibrations_per_cm": [3832], "bonded_neighbours_Å": {"Hf81": "O93 1.99, O79 2.05, O73 2.16, O69 2.17, O89 2.25, O65 2.26, Br97 2.87", "Hf86": "O94 1.92, O78 1.97, O70 2.08, O89 2.09, O73 2.13", "O89": "H98 0.96, Hf86 2.09, Hf81 2.25"}, "bader_charges_e": {"Hf81": 2.69, "Hf86": 2.65, "O89": -1.3}, "gap_eV": {"r²SCAN+rVV10": 4.25, "HSE06-D3(BJ)": 5.35}, "band_edges_from_the_vacuum_eV": {"r²SCAN+rVV10": {"highest_filled": -7.42, "lowest_empty": -3.17}, "HSE06-D3(BJ)": {"highest_filled": -8.16, "lowest_empty": -2.81}}, "dipole_e_Å": -0.01}, {"state": "the arriving gas", "is": "a molecule of HBr", "lengths_Å": {"Br99–H100": 1.42}, "stiff_vibrations_per_cm": [2637], "bonded_neighbours_Å": {"Br99": "H100 1.42", "H100": "Br99 1.42"}, "bader_charges_e": {"Br99": -0.13, "H100": 0.13}, "homo_lumo_gap_eV": {"r²SCAN+rVV10": 6.8, "HSE06-D3(BJ)": 7.31}}, {"state": "the adsorbed complex", "is": "a minimum off the path, the lowest that was found with the gas whole, which may lie at another site", "lengths_Å": {"Br99–H100": 1.43, "Br99–Hf86": 2.97, "Br99–Hf84": 3.81}, "stiff_vibrations_per_cm": [2562, 3846], "bonded_neighbours_Å": {"Hf84": "O92 1.96, O96 1.96, O78 2.03, O76 2.13, O68 2.16, O72 2.47", "Hf86": "O94 1.92, O78 1.99, O89 2.10, O70 2.13, O73 2.14, Br99 2.97", "Br99": "H100 1.43, Hf86 2.97", "H100": "Br99 1.43"}, "bader_charges_e": {"Hf84": 2.66, "Hf86": 2.65, "Br99": -0.1, "H100": 0.17, "sum over the atoms from the gas": 0.06}, "gap_eV": {"r²SCAN+rVV10": 4.25, "HSE06-D3(BJ)": 5.35}, "dipole_e_Å": 0.25}, {"state": "the path's start", "is": "a minimum", "energy_eV": -0.57, "lengths_Å": {"Hf86–Br99": 2.88, "O89–H100": 3.38, "Br99–H100": 1.43, "O89–Hf81": 2.08, "O89–Hf86": 2.14}, "other_bonds_since_the_reactants": "Hf81–Br97 parted"}, {"state": "the saddle", "is": "a saddle", "energy_eV": -0.24, "lengths_Å": {"Hf86–Br99": 2.83, "O89–H100": 1.54, "Br99–H100": 1.52, "O89–Hf81": 2.09, "O89–Hf86": 2.28}, "angles_deg": {"H100–Br99–Hf86": 64, "O89–Hf86–Br99": 69, "Br99–H100–O89": 145, "Hf81–O89–H100": 118, "Hf86–O89–H100": 82}, "imaginary_wavenumber_per_cm": 304, "stiff_vibrations_per_cm": [1697, 3085], "bonded_neighbours_Å": {"Hf81": "O93 1.99, O79 2.00, O89 2.09, O69 2.12, O73 2.15, O65 2.20", "Hf86": "O94 1.92, O78 1.99, O70 2.10, O73 2.14, O89 2.28, Br99 2.83", "O89": "H98 1.00, Hf81 2.09, Hf86 2.28", "Br99": "H100 1.52, Hf86 2.83", "H100": "Br99 1.52"}, "bader_charges_e": {"Hf81": 2.7, "Hf86": 2.65, "O89": -1.32, "Br99": -0.33, "H100": 0.34}, "gap_eV": {"r²SCAN+rVV10": 4.25, "HSE06-D3(BJ)": 5.15}, "dipole_e_Å": -0.22, "other_bonds_since_the_reactants": "Hf81–Br97 parted"}, {"state": "the path's end", "is": "a minimum", "energy_eV": -0.61, "lengths_Å": {"Hf86–Br99": 2.59, "O89–H100": 1.0, "Br99–H100": 2.15, "O89–Hf81": 2.15, "O89–Hf86": 2.64}, "stiff_vibrations_per_cm": [1543, 2565, 3089], "bonded_neighbours_Å": {"Hf81": "O93 1.98, O79 1.98, O69 2.08, O73 2.12, O89 2.15, O65 2.20", "Hf86": "O94 1.91, O78 1.97, O73 2.12, O70 2.22, O89 2.64, Br99 2.59", "O89": "H100 1.00, H98 1.03, Hf81 2.15, Hf86 2.64", "Br99": "Hf86 2.59", "H100": "O89 1.00"}, "bader_charges_e": {"Hf81": 2.7, "Hf86": 2.6, "O89": -1.31, "Br99": -0.61, "H100": 0.63}, "gap_eV": {"r²SCAN+rVV10": 3.84, "HSE06-D3(BJ)": 4.75}, "dipole_e_Å": -0.38, "other_bonds_since_the_reactants": "Hf81–Br97 parted"}, {"state": "the surface after the step", "is": "a minimum", "lengths_Å": {"Hf86–Br99": 2.54}, "bonded_neighbours_Å": {"Hf81": "O93 1.97, O79 1.99, O73 2.11, O69 2.13, O65 2.24, Br97 2.72", "Hf86": "O94 1.91, O78 1.96, O73 2.12, O70 2.17, Br99 2.54", "Br99": "Hf86 2.54"}, "bader_charges_e": {"Hf81": 2.65, "Hf86": 2.57, "Br99": -0.63}, "gap_eV": {"r²SCAN+rVV10": 3.98, "HSE06-D3(BJ)": 4.87}, "band_edges_from_the_vacuum_eV": {"r²SCAN+rVV10": {"highest_filled": -7.75, "lowest_empty": -3.77}, "HSE06-D3(BJ)": {"highest_filled": -8.3, "lowest_empty": -3.42}}, "dipole_e_Å": -0.36}, {"state": "the leaving gas", "is": "a molecule of H₂O", "lengths_Å": {"O89–H100": 0.96}, "stiff_vibrations_per_cm": [1642, 3812, 3913], "bonded_neighbours_Å": {"O89": "H100 0.96, H98 0.96", "H100": "O89 0.96"}, "bader_charges_e": {"O89": -1.14, "H100": 0.57}, "homo_lumo_gap_eV": {"r²SCAN+rVV10": 7.22, "HSE06-D3(BJ)": 7.97}}]}, "structures": {"about": "Positions in Å of the reacting groups and the atoms that hold them, with the vacuum along +z. The minima and saddles are r²SCAN+rVV10's. The slab is periodic in its plane, so two bonded atoms may be printed a cell apart.", "the path's start": "O65 0.99 3.58 13.02; O69 2.92 1.27 13.29; O70 2.68 6.43 13.38; O73 3.40 3.90 13.77; O78 5.03 6.77 14.37; O79 0.22 1.64 14.38; Hf81 1.98 2.55 14.71; Hf86 3.56 5.60 15.09; O89 2.31 4.14 16.01; O93 2.82 1.20 15.91; O94 2.50 6.94 15.99; H98 1.64 4.39 16.68; Br99 5.05 5.47 17.54; H100 3.95 6.06 18.25", "the saddle": "O65 0.99 3.56 12.99; O69 2.92 1.26 13.29; O70 2.68 6.42 13.38; O73 3.40 3.89 13.83; O78 5.02 6.76 14.40; O79 0.21 1.63 14.36; Hf81 1.96 2.53 14.68; Hf86 3.56 5.60 15.10; O89 2.06 4.15 16.00; O93 2.83 1.25 15.91; O94 2.51 6.93 15.99; H98 1.27 4.49 16.51; Br99 4.52 4.50 17.53; H100 3.12 4.09 17.11", "the path's end": "O65 1.00 3.56 13.01; O69 2.95 1.26 13.27; O70 2.71 6.43 13.37; O73 3.37 3.89 13.93; O78 5.04 6.77 14.39; O79 0.23 1.58 14.33; Hf81 1.97 2.47 14.65; Hf86 3.67 5.58 15.18; O89 1.88 3.95 16.21; O93 2.85 1.21 15.90; O94 2.49 6.85 15.97; H98 1.05 4.39 16.64; Br99 4.53 4.59 17.41; H100 2.56 3.88 16.93"}, "notes_on_the_results": {"doubts": ["The search met a form of the surface 0.20 eV below the one that it began from, and energies count from the lower. A state that doesn't share that form may be too high by about as much.", "Another proposed path, which might be lower, came to nothing in DFT. It reacted in another way first.", "By the path's start Br97 has already moved by over 1 Å, with Hf81–Br97 parted. No saddle was located for that, and one may lie higher."]}, "run_times": ["search for the lowest product with the learned potential PET-MAD and D3(BJ), 2 runs (98 to 100 atoms): 341 to 371 s each on 16 vCPUs (AMD EPYC).", "r²SCAN+rVV10 relaxation, with the learned potential PET-MAD choosing the steps, 13 runs (96 to 100 atoms): 36 to 117 s each on 16 vCPUs (AMD EPYC, Intel Xeon, Intel Xeon 6975P-C).", "r²SCAN+rVV10 single point, with a search for lower electronic states, 16 runs (96 to 100 atoms): 73 to 264 s each on 16 vCPUs (AMD EPYC, Intel Xeon, Intel Xeon 6975P-C).", "r²SCAN+rVV10 relaxation of a molecule in the DFT code, with the learned potential PET-MAD choosing the steps, 2 runs (2 to 3 atoms): 13 to 15 s each on 8 vCPUs (AMD EPYC).", "r²SCAN+rVV10 single point of a molecule in the DFT code, with a search for lower electronic states, 2 runs (2 to 3 atoms): 14 to 16 s each on 8 vCPUs (AMD EPYC).", "relaxations with the learned potential PET-MAD and D3(BJ), 2 runs (97 to 98 atoms): 155 to 366 s each on 8 vCPUs (AMD EPYC, Intel Xeon).", "search for the step's paths with the learned potential PET-MAD and D3(BJ) (100 atoms): 7,350 s on 16 vCPUs (AMD EPYC).", "starts for a second search with the learned potential PET-MAD and D3(BJ) (100 atoms): 379 s on 8 vCPUs (AMD EPYC).", "searches for saddles and their ends with a learned potential, and not DFT (100 atoms): 86 s on one shared H100.", "single points on a second search's paths with the learned potential PET-MAD and D3(BJ) (100 atoms): 304 s on 4 vCPUs (AMD EPYC).", "r²SCAN+rVV10 search for saddles and their ends in the DFT code, with the learned potential PET-MAD choosing the steps (100 atoms): 2,431 s on 16 vCPUs (AMD EPYC).", "first guesses at the step's saddles with the learned potential PET-MAD and D3(BJ) (100 atoms): 401 s on 16 vCPUs (AMD EPYC).", "relaxations with a learned potential, and not DFT (97 atoms): 59 s on one shared H100.", "checks of the proposed structures with the learned potential PET-MAD and D3(BJ) (100 atoms): 52 s on 8 vCPUs (Intel Xeon).", "rev-vdW-DF2 single point of a molecule in the DFT code, with a search for lower electronic states, 2 runs (2 to 3 atoms): 11 to 13 s each on 8 vCPUs (AMD EPYC).", "RPBE single point of a molecule in the DFT code, with a search for lower electronic states, 2 runs (2 to 3 atoms): 6 to 7 s each on 8 vCPUs (AMD EPYC).", "HSE06-D3(BJ) single point of a molecule in the DFT code, with a search for lower electronic states, 2 runs (2 to 3 atoms): 11 to 13 s each on 8 vCPUs (AMD EPYC).", "ωB97M-V single point of a molecule in the DFT code, with a search for lower electronic states, 2 runs (2 to 3 atoms): 33 to 39 s each on 8 vCPUs (AMD EPYC).", "rev-vdW-DF2 single point, with a search for lower electronic states (98 atoms): 63 s on 16 vCPUs (Intel Xeon).", "RPBE single point, with a search for lower electronic states (98 atoms): 43 s on 16 vCPUs (Intel Xeon).", "HSE06-D3(BJ) single point, with a search for lower electronic states (98 atoms): 17 s on one H200.", "ωB97M-V single point, with a search for lower electronic states (98 atoms): 38 s on one H200.", "rev-vdW-DF2 single points on 4 structures in the DFT code, with a search for lower electronic states (100 atoms): 256 s on 16 vCPUs (Intel Xeon).", "RPBE single points on 4 structures in the DFT code, with a search for lower electronic states (100 atoms): 139 s on 16 vCPUs (AMD EPYC).", "HSE06-D3(BJ) single points on 4 structures in the DFT code, with a search for lower electronic states (100 atoms): 58 s on one H200.", "ωB97M-V single points on 4 structures in the DFT code, with a search for lower electronic states (100 atoms): 148 s on one H200.", "r²SCAN+rVV10 force constants by finite differences in the DFT code, 5 runs (97 to 100 atoms): 476 to 1,058 s each on 16 vCPUs (AMD EPYC, Intel Xeon).", "r²SCAN+rVV10 force constants by finite differences in the DFT code, 2 runs (2 to 3 atoms): 20 to 41 s each on 8 vCPUs (AMD EPYC)."]}